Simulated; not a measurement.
{"formula": "V2O3", "space_group": "R-3c", "property": "sound speeds, the Debye temperature, and rough estimates of the thermal conductivity", "method": {"name": "Christoffel's equation for sound, starting from the crystal as relaxed in SCAN", "program": "VASP 6.6.1", "run_in": "SCAN", "by_quantity": ["Debye temperature, longitudinal speed of sound, transverse speed of sound: SCAN, from the elastic constants"], "in_general": "The elastic constants, from strained cells in the ground state's own method, give the speeds and the Debye temperature. Cahill's model gives the conductivity of a glass, and Slack's formula a rough one for the crystal, with no scattering calculated and the anharmonicity guessed from Poisson's ratio. In our test on 51 measured crystals, with r²SCAN's elastic constants, Slack's was typically off by a factor of 2.6, either way. The ground state's own program gives the stresses. Our own scripts fit the elastic constants to them, and apply the published formulas."}, "structure": {"cell": {"a": 4.987, "c": 13.924}, "sites": [["V", "12c", 0, 0, 0.1519], ["O", "18e", 0.3085, 0, 0.25]], "relaxed_in": "SCAN", "starting_structure": "a measured one from the Crystallography Open Database"}, "values": {"longitudinal_sound_speed_of_a_polycrystal_in_km/s": 8.4, "shear_sound_speed_of_a_polycrystal_in_km/s": 4.5, "Debye_mean_of_the_sound_speeds_in_km/s": 5.01, "highest_sound_speed_in_any_direction_in_km/s": 8.79, "lowest_sound_speed_in_any_direction_in_km/s": 4.16, "acoustic_impedance_of_a_polycrystal_in_MRayl": 41.8, "Debye_temperature_from_the_elastic_constants_in_K": 693, "least_lattice_thermal_conductivity_at_300_K_by_Cahill's_model_in_W/(m_K)": 1.5, "lattice_thermal_conductivity_at_300_K_by_Slack's_formula_in_W/(m_K)": 15.4}, "notes_on_the_results": {"notes": ["Sound, from the elastic constants by VASP's SCAN: in a polycrystal 8.40 km/s lengthwise and 4.50 in shear, from a bulk modulus of 217 GPa, a shear modulus of 101 GPa and a density of 4.98 g/cm³. Its acoustic impedance is 41.8 MRayl.", "The three waves' speeds in km/s are 8.18, 4.99 and 4.24 along a; 8.39, 4.83 and 4.83 along c. Over all directions they range from 4.16 to 8.79.", "Debye temperature: 693 K, from a mean speed of 5.01 km/s, which is over the single crystal's directions and weights the slowest waves most.", "Cahill's model gives 1.50 W/(m K) at 300 K for the conductivity that its lattice would have as a glass, which is roughly the least that it could have.", "Slack's formula gives 15 W/(m K) at 300 K, for 10 atoms in the primitive cell and a Grüneisen parameter of 1.77, which is only guessed from Poisson's ratio, 0.30. No scattering of phonons was calculated."]}, "run_times": {"this_calculation": ["The learned potential PET-OMat, finite-difference Hessian to precondition DFT's relaxation, 9 runs (20 atoms): 8 to 14 s each on 4 vCPUs (AMD EPYC), summing to 1.8 min.", "VASP, SCAN relaxation in a fixed cell for the elastic constants, 9 runs (20 atoms, 880 k-points, spin-polarised): from 98 min (2 steps) to 5.7 h (4 steps) on 32 vCPUs, summing to 33 h.", "Together these used 1056 vCPU-hours."]}}